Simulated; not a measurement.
{"formula": "TiSe2", "space_group": "P-3m1", "property": "the elastic constants, and the bulk, shear and Young's moduli", "method": {"name": "small strains, starting from the crystal as relaxed in vdW-DF3-opt2", "program": "VASP 6.6.1", "run_in": "vdW-DF3-opt2", "as_run": ["VASP strained the relaxed crystal, in vdW-DF3-opt2."], "by_quantity": ["bulk modulus: vdW-DF3-opt2, Hill's mean"], "in_general": "The cell is strained slightly along each independent direction, its atoms are relaxed, and the elastic constants are read from the stresses, in the ground state's own method and magnetic order. The moduli are Hill's means for a dense polycrystal at 0 K. They say how a perfect crystal gives at first, and nothing of when it yields or breaks. Our DFT code, VASP or ABINIT gives the forces and stresses, and our own scripts fit the constants to them. Outside our DFT code they also relax the atoms, and they correct VASP's stress for its cutoff."}, "notes": ["VASP strained the relaxed crystal, in vdW-DF3-opt2."], "structure": {"cell": {"a": 3.511, "c": 5.966}, "sites": [["Ti", "1a", 0, 0, 0], ["Se", "2d", "1/3", "2/3", 0.2595]], "relaxed_in": "vdW-DF3-opt2", "starting_structure": "a measured one from the Crystallography Open Database"}, "values": {"bulk_modulus_in_GPa": 41, "shear_modulus_in_GPa": 28, "Young's_modulus_in_GPa": 67}, "notes_on_the_results": {"notes": ["Elastic constants in GPa (atoms relaxed under strains of about 2%, x along a and y in the plane of a and b): C₁₁ = 115, C₁₂ = 26.1, C₁₃ = 17.8, C₃₃ = 48.2, C₄₄ = 18.4, C₁₄ = −5.9.", "A polycrystal, by Hill's mean: bulk modulus 40.9 GPa, shear modulus 27.5 GPa, Young's modulus 67.5 GPa, Poisson's ratio 0.22."]}, "run_times": {"this_calculation": ["The learned potential PET-OMat, finite-difference Hessian to precondition DFT's relaxation, 4 runs (3 atoms): 12 s each on 4 vCPUs (AMD EPYC), summing to 48 s.", "VASP, vdW-DF3-opt2 relaxation in a fixed cell for the elastic constants, 4 runs (3 atoms, 5,733 k-points, 3 steps): 7.4 to 10 min each on 16 vCPUs, summing to 35 min.", "Together these used 9.5 vCPU-hours."]}}